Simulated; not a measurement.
{"formula": "Sr2CdP2", "space_group": "Cmc2_1", "property": "electric field gradients and quadrupole couplings", "method": {"name": "r²SCAN+rVV10", "program": "dft", "known_error": "In our tests on 74 crystals, 83 quadrupole couplings of various elements lay typically 10% from the measured ones, and within 25% four times in five, though small ones can be far off."}, "notes": ["The gradients are for atoms at rest. Vzz is the tensor's principal value of largest size. A coupling is the size of eQVzz/h, for the isotope's tabulated quadrupole moment Q (Stone, IAEA, INDC(NDS)-0833, 2021). A site's number counts its element's sites in the structure's order.", "The remaining notes are on the crystal's structure and ground state.", "The gap in r²SCAN+rVV10 is typically 20 to 30% too narrow, by our tests."], "caution": "Some of these results are doubtful; see the notes after them.", "values": {"sites": {"Sr1": {"Vzz_1e21_V_per_m2": 3.41, "asymmetry": 0.21, "Vzz_axis": "along b", "isotope": "87Sr", "quadrupole_coupling_size_MHz": 25.1, "highest_NQR_line_MHz": 4.17}, "Sr2": {"Vzz_1e21_V_per_m2": 4.69, "asymmetry": 0.16, "Vzz_axis": "at 33° to its shortest bond (to P)", "isotope": "87Sr", "quadrupole_coupling_size_MHz": 34.6, "highest_NQR_line_MHz": 5.75}, "Cd": {"Vzz_1e21_V_per_m2": 5.7, "asymmetry": 0.91}, "P1": {"Vzz_1e21_V_per_m2": -4.97, "asymmetry": 0.53}, "P2": {"Vzz_1e21_V_per_m2": 5.61, "asymmetry": 0.82}}}, "structure": {"cell": {"a": 4.33, "b": 16.498, "c": 7.479}, "sites": [["Sr", "4a", 0, 0.0369, 0], ["Sr", "4a", 0, 0.2033, 0.3415], ["Cd", "4a", 0, 0.4039, 0.1537], ["P", "4a", 0, 0.1747, 0.743], ["P", "4a", 0, 0.4389, 0.7966]], "relaxed_in": "r²SCAN+rVV10", "starting_structure": "a calculated one, made by putting other elements into a structure from the Materials Project or the Crystallography Open Database and relaxing it with the learned potential PET-OMat"}, "ground_state": {"method": "r²SCAN+rVV10", "program": "dft", "energy_above_hull_meV_per_atom": 0, "magnetic_order": "none"}, "notes_on_the_results": {"notes": ["Where the asymmetry is near 1, Vzz's sign and axis say little."]}, "run_times": {"this_property": ["r²SCAN+rVV10 single point with electric field gradients (10 atoms, 160 k-points): 30 s on 4 vCPUs (Intel Xeon)."]}}